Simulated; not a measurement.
{"formula": "C16H8Br6IS12", "space_group": "P-1", "property": "orbital make-up of the electronic states", "method": {"name": "r²SCAN+rVV10, with Löwdin's projections of the states", "program": "our DFT code", "known_error": "In our tests on 61 crystals, our DFT code and VASP agreed within 0.05 eV on a centre and 1 point on a share nine times in ten, but another choice of orbitals often changes a share by 10 to 60% of itself, and typically moves a centre by 0.1 eV, or by 0.3 for an early metal's d and 0.7 for a metal's p."}, "notes": ["Our DFT code projects the states on free atoms' orbitals, made orthogonal by Löwdin's method, and our own script averages over energy, so counts and shares are approximate.", "A shell's centre is the mean energy of the middle 80% of its filled states, over all its element's atoms, and its marks are the means around their 10% and 90% points. Its count includes its share of the bonds, so a formally empty shell has one too.", "Densities of states are of both spins, and are converged to about 5%, except beside narrow peaks and in dips. Those at the Fermi level are averaged over about 0.1 eV, so beside a steep edge they take in its tail.", "The rest of the states lies in shells that aren't named, such as most elements' outer s, or in no orbital, as between the atoms.", "These states are calculated without spin–orbit coupling, which would split Br 4p and I 5p."], "structure": {"cell": {"a": 6.639, "b": 7.326, "c": 15.675, "alpha": 95.15, "beta": 98.36, "gamma": 103.97}, "sites": [["C", "2i", 0.0862, 0.5558, 0.3045], ["C", "2i", 0.0927, 0.5071, 0.114], ["C", "2i", 0.116, 0.5962, 0.8642], ["C", "2i", 0.2705, 0.0969, 0.3343], ["C", "2i", 0.2752, 0.5479, 0.2823], ["C", "2i", 0.3609, 0.695, 0.4437], ["C", "2i", 0.457, 0.0907, 0.312], ["C", "2i", 0.4595, 0.7718, 0.5262], ["H", "2i", 0.1068, 0.45, 0.049], ["H", "2i", 0.1111, 0.6599, 0.1171], ["H", "2i", 0.1311, 0.7481, 0.8677], ["H", "2i", 0.247, 0.5723, 0.909], ["S", "2i", 0.0901, 0.6525, 0.411], ["S", "2i", 0.1629, 0.5101, 0.7586], ["S", "2i", 0.2682, 0.1822, 0.4413], ["S", "2i", 0.3181, 0.4633, 0.1813], ["S", "2i", 0.3217, 0.8324, 0.6063], ["S", "2i", 0.4976, 0.6384, 0.363], ["I", "1a", 0, 0, 0], ["Br", "2i", 0.0106, 0.013, 0.2613], ["Br", "2i", 0.3588, 0.2277, 0.9641], ["Br", "2i", 0.4936, 0.9949, 0.2025]], "relaxed_in": "r²SCAN+rVV10", "starting_structure": "a measured one from the Crystallography Open Database"}, "values": {"filled_shells": {"C 2p": {"electrons_per_atom": 3.0, "centre_eV": null, "lower_mark_eV": null, "upper_mark_eV": -3.1}, "H 1s": {"electrons_per_atom": 0.6, "centre_eV": -6.46, "lower_mark_eV": -9.0, "upper_mark_eV": -3.8}, "S 3p": {"electrons_per_atom": 3.9, "centre_eV": -5.16, "lower_mark_eV": null, "upper_mark_eV": -1.7}, "I 5p": {"electrons_per_atom": 4.9, "centre_eV": -2.81, "lower_mark_eV": -5.4, "upper_mark_eV": -1.4}, "Br 4p": {"electrons_per_atom": 5.1, "centre_eV": -3.73, "lower_mark_eV": -7.2, "upper_mark_eV": -2.0}}, "states_at_the_fermi_level_per_eV_per_atom": 0.11, "mean_states_per_eV_per_atom_in_ranges_from_the_fermi_level": {"−1.5 to 0 eV": 0.15, "−0.3 to 0 eV": 0.094, "0 to 0.3 eV": 0.076, "0 to 1.5 eV": 0.053}, "shares_at_the_fermi_level_percent": {"S 3p": 61, "C 2p": 34, "Br 4p": 2, "the rest": 2}, "states_at_the_fermi_level_per_eV_per_atom_of_its_element": {"C 2p": 0.1, "H 1s": 0.001, "S 3p": 0.25, "I 5p": 0.004, "Br 4p": 0.02}}, "ground_state": {"method": "r²SCAN+rVV10", "program": "our DFT code", "energy_above_hull_meV_per_atom": 241, "magnetic_order": "none"}, "notes_on_the_results": {"notes": ["Part of C 2p lies far down, among the s bands, which pull its lower mark down to −13.6 eV, and can pull its centre too, which comes out at −7.39 eV, so neither is given as a value.", "Part of S 3p lies far down, among the s bands, which pull its lower mark down to −9.7 eV, so that isn't given as a value.", "Energies are from the Fermi level, and states are counted down to −12 eV, or −17 for C 2p, S 3p, I 5p and Br 4p. A shell may have gaps between its marks, so its centre is a mean and needn't be a level. Weight in a distant band can pull a mark far out, and the centre too.", "Within 1.5 eV of the Fermi level the density of states, per eV and atom and averaged over about 0.1 eV, is highest (0.41) at the upper end of that range. Unaveraged, it is under 0.002, as in a gap or a very light band, from about +0.22 to +1.22 eV.", "The remaining notes are on the crystal's structure and ground state.", "The ground state's Fermi level lies about 0.2 eV below a gap of about 1.0 eV, with 1 hole between them for every 43 atoms."]}, "run_times": {"this_property": ["Our DFT code, r²SCAN+rVV10 single point with density of states (43 atoms, 90 k-points, 550-point k-mesh for the density of states): 6.0 min on 16 vCPUs (Intel Xeon)."]}}